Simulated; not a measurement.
{"formula": "VFe5", "space_group": "P4/mmm", "property": "orbital make-up of the electronic states", "method": {"name": "r²SCAN, with Löwdin's projections of the states", "program": "our DFT code", "known_error": "In our tests on 61 crystals, our DFT code and VASP agreed within 0.05 eV on a centre and 1 point on a share nine times in ten, but another choice of orbitals often changes a share by 10 to 60% of itself, and typically moves a centre by 0.1 eV, or by 0.3 for an early metal's d and 0.7 for a metal's p."}, "notes": ["Our DFT code projects the states on free atoms' orbitals, made orthogonal by Löwdin's method, and our own script averages over energy, so counts and shares are approximate.", "A shell's centre is the mean energy of the middle 80% of its filled states, over all its element's atoms, and its marks are the means around their 10% and 90% points. Its count includes its share of the bonds, so a formally empty shell has one too.", "Energies are from the Fermi level, and states are counted down to −12 eV, or −17 for V 3d. A shell may have gaps between its marks, so its centre is a mean and needn't be a level. Weight in a distant band can pull a mark far out, and the centre too.", "Densities of states are of both spins, and are converged to about 5%, except beside narrow peaks and in dips. Those at the Fermi level are averaged over about 0.1 eV, so beside a steep edge they take in its tail.", "The rest of the states lies in shells that aren't named, such as most elements' outer s, or in no orbital, as between the atoms. Most metals' empty p shells aren't projected on, so their neighbours' counts and shares take in part of that weight.", "The remaining notes are on the crystal's structure and ground state.", "r²SCAN puts the magnetic metals Cr, Fe and Co too low in energy beside many of their compounds, so one that has been made can seem unstable, most of all where that element is among its competing phases.", "r²SCAN can give a metal moments that are too large, or that the real one lacks, and can choose the wrong order."], "values": {"filled_shells": {"V 3d": {"electrons_per_atom": 3.9, "centre_eV": -2.33, "lower_mark_eV": -4.2, "upper_mark_eV": -0.7}, "Fe 3d": {"electrons_per_atom": 6.8, "centre_eV": -2.46, "lower_mark_eV": -4.4, "upper_mark_eV": -0.8}}, "states_at_the_fermi_level_per_eV_per_atom": 0.5, "mean_states_per_eV_per_atom_in_ranges_from_the_fermi_level": {"−1.5 to 0 eV": 1.22, "−0.3 to 0 eV": 0.64, "0 to 0.3 eV": 0.42, "0 to 1.5 eV": 0.69}, "shares_at_the_fermi_level_percent": {"Fe 3d": 68, "V 3d": 14, "the rest": 18}, "states_at_the_fermi_level_per_eV_per_atom_of_its_element": {"V 3d": 0.41, "Fe 3d": 0.41}}, "structure": {"cell": {"a": 2.906, "c": 8.483}, "sites": [["V", "1a", 0, 0, 0], ["Fe", "1d", 0.5, 0.5, 0.5], ["Fe", "2g", 0, 0, 0.3352], ["Fe", "2h", 0.5, 0.5, 0.1691]], "relaxed_in": "r²SCAN", "starting_structure": "a calculated one from the Alexandria database"}, "ground_state": {"method": "r²SCAN", "program": "our DFT code", "energy_above_hull_meV_per_atom": 25, "magnetic_order": "ferrimagnetic"}, "notes_on_the_results": {"notes": ["Within 1.5 eV of the Fermi level the density of states, per eV and atom and averaged over about 0.1 eV, is highest (1.81) at the lower end of that range. Within 1.5 eV of the Fermi level it is lowest (0.39) at +0.25 eV."]}, "run_times": {"this_property": ["Our DFT code, r²SCAN single point with density of states (6 atoms, 720 k-points, 4,232-point k-mesh for the density of states, spin-polarised): 27 s on 16 vCPUs (AMD EPYC)."]}}